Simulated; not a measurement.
{"formula": "TlMgMnCl6", "space_group": "P-3", "property": "relaxed structure and formation energy", "method": {"name": "r²SCAN+U+rVV10 (U = 1.7 eV on Mn)", "program": "our DFT code", "known_error": "On oxides and halides with a U in our tests, it missed measured formation enthalpies by 0.03 eV per atom and volumes by 2% on average. Its competing phases and elements may have used any of our builds. Put on one zero, their energies agreed within 0.13 meV per atom in nine of ten, but about one magnetic run in fifty ended in another state."}, "notes": ["A learned potential took the relaxation's first steps, and DFT finished it. No distortion of lower symmetry was looked for, except any that an order of spins or orbitals brings, so the crystal may be unstable against one.", "The values with spin–orbit coupling rest on a further run, with no atom moved and the spins started along c. All the others leave it out. In our tests on six compounds, our DFT code and VASP differed by 0.01 eV per atom on average in the coupling's effect on the formation energy.", "The hull is built from a list of measured and predicted phases of these elements, in the same method. Most of those were relaxed by a learned potential and then loosely by DFT, which in a few left the potential's cell as it was.", "The energies of the metals with a U, and of O₂, F₂ and Cl₂, each have a shift that is fitted to measured formation enthalpies.", "A label such as Tl1 counts that element's sites, in the structure's order.", "The formation energy is relative to hcp Tl, hcp Mg, Mn's fitted energy and Cl₂'s fitted energy.", "Our list of phases has no other structure of this formula, so none was compared.", "In our tests on five chlorides and bromides, the gap in r²SCAN with a U was up to 1.5 eV too narrow.", "r²SCAN+U+rVV10 can choose the wrong magnetic order, or give one to a crystal that really has none."], "caution": "Some of these results are doubtful; see the notes after them.", "values": {"formation_energy_eV_per_atom": -1.545, "energy_above_hull_meV_per_atom": 47, "band_gap_eV": 0.99, "gap_is_direct": false, "least_direct_gap_eV": 1.09, "density_g_per_cm3": 3.6, "volume_Å3_per_atom": 25.41, "magnetic_order": "antiferromagnetic", "kind_of_order_is_decided_in_this_method": true, "net_moment_μB_per_formula_unit": 0.0, "formation_energy_with_spin_orbit_eV_per_atom": -1.528, "band_gap_with_spin_orbit_eV": 1.0, "dimensions_of_bonding": 3, "is_polar": false, "nearest_neighbours_Å": {"Mg–Cl": 2.41, "Mn–Cl": 2.43, "Tl–Cl": 2.65}, "neighbours": {"Tl1": "6 Cl at 2.65 Å [TlCl₆ octahedron]", "Tl2": "6 Cl at 3.14 Å [TlCl₆ octahedron, angles 81 to 99°]", "Mg": "6 Cl (3 at 2.41 and 3 at 2.61 Å) [MgCl₆ octahedron, angles 85 to 94°]", "Mn": "6 Cl (3 at 2.43 and 3 at 2.63 Å) [MnCl₆ octahedron, angles 84 to 96°]", "Cl1": "1 Mg at 2.61 Å, 1 Mn at 2.63 Å and 1 Tl at 2.65 Å", "Cl2": "1 Mg at 2.41 Å, 1 Mn at 2.43 Å and 1 Tl at 3.14 Å"}, "shortest_distances_of_other_pairs_Å": {"Mg–Mn": 3.73}, "lowest_mixture_of_other_formulas": [{"formula": "MgCl2", "space_group": "R-3m", "share_of_atoms": 0.333, "formation_energy_eV_per_atom": -2.155, "structure_is_from": "the Materials Project"}, {"formula": "TlMnCl3", "space_group": "Pnma", "share_of_atoms": 0.278, "formation_energy_eV_per_atom": -1.48, "structure_is_from": "the Materials Project"}, {"formula": "TlCl3", "space_group": "C2/m", "share_of_atoms": 0.222, "formation_energy_eV_per_atom": -0.855, "structure_is_from": "the Materials Project"}, {"formula": "MnCl2", "space_group": "R-3m", "share_of_atoms": 0.167, "formation_energy_eV_per_atom": -1.635, "structure_is_from": "the Materials Project"}], "energy_above_that_mixture_meV_per_atom": 47}, "structure": {"cell": {"a": 6.453, "c": 12.683}, "sites": [["Tl", "1a", 0, 0, 0], ["Tl", "1b", 0, 0, 0.5], ["Mg", "2d", "1/3", "2/3", 0.2349], ["Mn", "2d", "1/3", "2/3", 0.7632], ["Cl", "6g", 0.0017, 0.344, 0.1145], ["Cl", "6g", 0.0036, 0.6373, 0.3361]], "relaxed_in": "r²SCAN+U+rVV10 (U = 1.7 eV on Mn)", "before_relaxation": {"source": "a calculated one from the Alexandria database", "space_group": "P-31c", "cell": {"a": 6.43, "c": 14.143}, "sites": [["Tl", "2b", 0, 0, 0], ["Mg", "2c", "1/3", "2/3", 0.25], ["Mn", "2d", "2/3", "1/3", 0.25], ["Cl", "12i", 0.0131, 0.3797, 0.6514]]}}, "notes_on_the_results": {"notes": ["The crystal's relaxation began in space group P-31c with 18 atoms in the primitive cell, and didn't keep that symmetry.", "Through its 6 Cl, each Tl shares corners with 6 Mg and 6 Mn. Through its 6 Cl, Mg shares edges with 3 Mn, and corners with 6 Tl. Through its 6 Cl, Mn shares edges with 3 Mg, and corners with 6 Tl.", "Against the structure on which the magnetic orders were first compared, the lowest one's relaxation strains the crystal by up to 3.7% and shifts atoms by up to 0.36 Å.", "Occupations of the d shells' natural orbitals, out of 1 for each spin, with U = 1.7 eV on Mn: Mn, majority 1.00 × 3, 0.98 × 2 and minority 0.10 × 2, 0.03 × 3.", "The band gap is indirect, from a point near k = (0.41, −0.37, 0.17) to A. The least direct gap lies at A. Here k is in the reciprocal axes of the conventional cell."]}, "run_times": {"relaxation_and_ground_state": ["The learned potential PET-OMat, first guess at the structure, which DFT may not use (18 atoms): 10 s on 4 vCPUs (AMD EPYC).", "Our DFT code, r²SCAN+U+rVV10 single point, 6 runs (18 atoms, 32 k-points, spin-polarised): 27 s to 3.1 min each on 4 vCPUs (Intel Xeon), summing to 8.1 min.", "Our DFT code, r²SCAN+U+rVV10 single point, 17 runs (spin-polarised): from 5 s (18 atoms, 48 k-points, light settings) to 53 s (36 atoms, 50 k-points, light settings) on 16 vCPUs, summing to 5.9 min.", "Our DFT code, r²SCAN+U+rVV10 search for the lowest filling of the orbitals (18 atoms, 9 k-points, spin-polarised, light settings): 2.3 min on 4 vCPUs (Intel Xeon).", "Our DFT code, r²SCAN+U+rVV10 relaxation, 8 runs (spin-polarised): from 25 s (18 atoms, 108 k-points, 2 steps) to 1.8 min (36 atoms, 75 k-points, 10 steps) on 16 vCPUs, summing to 8.6 min.", "Our DFT code, r²SCAN+U+rVV10 single point, 2 runs (spin-polarised, light settings): 28 s (18 atoms, 48 k-points) and 33 s (36 atoms, 24 k-points) on 16 vCPUs.", "Our DFT code, r²SCAN+U+rVV10 single point with band energies, 3 runs (18 atoms, spin-polarised): from 14 s (32 k-points, bands at 9 k-points) to 71 s (96 k-points, bands at 55 k-points) on 16 vCPUs (Intel Xeon), summing to 2.4 min.", "Our DFT code, r²SCAN+U+rVV10+SOC single point with band energies (18 atoms, 32 k-points, bands at 9 k-points): 38 s on 16 vCPUs (Intel Xeon).", "Together these used 5.6 vCPU-hours."]}}